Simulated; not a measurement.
{"material": "amorphous SiO₂/largely crystalline HfO₂ with an oxide layer of 50% In and 50% U", "family": "dipole layers between amorphous silica and largely crystalline hafnia", "design": {"dopant": "U", "codopant": "In", "share": 50}, "added_cations_1e14_per_cm2": {"In": 3.63, "U": 3.63}, "method": "Learned potentials made this structure. NEP89 quenched the two films, and PET-MAD relaxed them, and then, with every mass set to 25 u, melted the middle of the stack at 5000 K, held it at 3200 K for 4.5 ps, cooled it to 1400 K in 9 ps and then to 100 K, and relaxed it. r²SCAN at 500 eV (PAW, Γ point, dipole correction) then relaxed it for up to 12 steps, towards 0.12 eV/Å. Atoms tagged 0 stayed where the potentials put them, and those tagged 2 moved as one body. The undoped stacks' and crystalline oxides' values were calculated beforehand in the DFT code, with the same PAW files. A threshold shift is the vacuum step of a blank, which is the same stack with a layer of HfO₂, less this stack's.", "check_against_measurements": "This method missed its check: for six elements, differences between mean shifts were 0.32 V off, where 0.25 was allowed and predicting no change gives 0.44. That supports a large change's direction, and not its size. The other quantities are unchecked. No measured shift was compared for In. No measured shift was compared for U.", "limits": "There is no silicon channel, gate metal or fixed charge, and the layer was put at the interface by hand. The potentials have no explicit long-range electrostatics. PET-MAD's energies favour large dipoles more than r²SCAN's do, so it probably exaggerates differences between layers. The slab's free faces can set its gap. The melt's height is fixed by an assumed volume for each oxide, which the added thickness mostly repeats.", "note": "This is one small glass. Its step scatters from glass to glass by 0.6 to 1.2 V, depending on the layer, so only the mean of many is a prediction. A state's shares are as the DFT code divides it among the atoms, and another division would give other shares.", "zero_of_the_shifts": "The blank only adds HfO₂ to HfO₂, which should shift nothing, yet its vacuum step lies 0.26 ± 0.05 V from that of the stack with no layer, for an unknown cause. So the zero of these shifts is unsure by about that much, and those from the blank were mostly more negative than the measured ones. This layer's mean shift is negative from the blank and positive from the stack with no layer, so the calculation doesn't show which way it moves a threshold.", "threshold_shift_of_all_cells_V": {"mean": -0.14, "standard_error": 0.062, "cells": 125, "mean_from_the_stack_with_no_layer": 0.115}, "r2SCAN": {"vacuum_step_hafnia_less_silica_eV": -0.968, "slab_gap_eV": 1.271, "highest_filled_state_shares": {"Si": 0.0, "O": 0.95, "Hf": 0.04, "In": 0.0, "U": 0.0}, "lowest_empty_state_shares": {"Si": 0.0, "O": 0.1, "Hf": 0.0, "In": 0.0, "U": 0.89}, "threshold_shift_V": 0.117, "largest_force_left_eV_per_angstrom": 0.065, "dopants": {"In": {"effective_coordination_number": 4.6, "oxygen_bond_angstrom": 2.121, "share_of_its_oxygens_on_Si": 0.18, "share_of_its_oxygens_on_Hf": 0.71}, "U": {"effective_coordination_number": 3.55, "oxygen_bond_angstrom": 1.926, "share_of_its_oxygens_on_Si": 0.41, "share_of_its_oxygens_on_Hf": 0.29}}, "Si_O_Si_bridges": 40, "oxygens_on_one_Si": 17, "O_O_bonds": 0}, "structure_from_the_learned_potentials": {"cell_angstrom": [10.5, 10.5, 30.0], "elements": "Si O Si O O O O O O Si O O O O Si Si O Si O Si O O O O Si O Si Si O O Si O O Si Si Si O O O Si O Si O O O Si Si Si Si O O O O O O O O O O O Si Si O O Si O O Si O O O O O O O Hf Hf O O Hf O O O Hf O O Hf O Hf O O Hf O Hf O O Hf Hf O O Hf O O Hf O O O O Hf Hf Hf O O O O O Hf O Hf O O O O O O O O Hf Hf O O O Hf Hf Hf O O O O O O Hf Hf O O O O In O O U O U O O O U O In O U O O O In O In O O O", "tags": "00010100001101010001111001111001111101100101001000011001000111011110001111212111112121212121211111221211212122221112212222211211122122121222122211111111111111111111111111", "positions_angstrom": [[9.522, 5.212, 6.533], [1.116, 10.161, 7.743], [8.882, 2.516, 6.526], [1.692, 8.344, 12.143], [2.77, 6.05, 5.7], [7.63, 3.63, 12.597], [8.828, 3.955, 5.749], [6.67, 3.954, 9.099], [2.35, 8.626, 5.818], [1.227, 9.735, 6.154], [10.378, 7.098, 19.017], [6.181, 9.656, 17.603], [7.623, 1.512, 6.259], [4.244, 8.337, 10.107], [9.323, 7.994, 6.473], [3.355, 4.532, 9.299], [2.025, 3.406, 5.438], [4.542, 7.228, 8.984], [2.175, 1.933, 7.489], [2.984, 9.142, 12.882], [8.652, 0.52, 10.69], [0.55, 1.502, 9.636], [9.957, 2.508, 11.884], [5.944, 7.46, 8.165], [6.15, 8.318, 6.785], [3.824, 10.1, 11.853], [0.32, 9.177, 11.775], [9.727, 7.928, 9.577], [9.527, 8.839, 12.649], [8.635, 5.38, 7.9], [1.447, 2.0, 6.031], [6.017, 10.12, 10.131], [6.049, 2.251, 11.039], [7.022, 8.853, 16.304], [9.049, 3.884, 11.89], [10.121, 1.203, 10.926], [1.71, 0.561, 5.311], [4.18, 3.155, 9.541], [10.498, 2.004, 18.394], [3.375, 7.465, 6.269], [9.518, 6.581, 5.69], [6.513, 2.408, 12.599], [7.717, 8.217, 6.365], [4.411, 5.759, 9.586], [3.365, 7.484, 7.894], [2.111, 4.739, 6.414], [0.873, 0.65, 17.939], [8.258, 4.146, 8.876], [6.875, 0.624, 7.425], [3.033, 4.495, 7.71], [9.944, 7.774, 7.979], [9.74, 0.486, 14.318], [0.161, 9.157, 10.16], [5.924, 9.937, 6.877], [8.842, 2.826, 8.124], [8.194, 8.472, 9.938], [4.935, 7.755, 5.814], [0.576, 4.932, 6.913], [10.242, 9.147, 5.784], [3.125, 0.291, 9.432], [7.654, 10.003, 9.81], [5.718, 2.707, 9.522], [5.98, 1.523, 8.417], [10.21, 6.683, 10.432], [4.303, 9.954, 10.292], [8.918, 4.268, 10.333], [2.253, 10.058, 13.983], [1.67, 0.915, 8.641], [10.326, 1.927, 6.154], [8.086, 10.448, 8.27], [2.07, 4.659, 10.23], [5.37, 2.807, 13.667], [6.141, 3.856, 19.469], [8.422, 6.107, 21.071], [1.435, 4.686, 24.685], [3.327, 0.864, 20.103], [8.44, 6.131, 23.155], [7.717, 8.098, 14.754], [8.524, 1.053, 21.092], [10.271, 2.048, 20.498], [2.396, 0.792, 18.392], [2.852, 5.058, 18.73], [6.683, 2.295, 22.679], [10.005, 5.194, 20.119], [1.428, 2.242, 24.622], [5.259, 1.052, 21.052], [3.184, 3.538, 24.261], [6.125, 7.828, 19.727], [6.685, 3.545, 24.265], [1.585, 8.713, 20.673], [4.938, 9.937, 24.681], [2.864, 4.583, 20.687], [10.182, 7.538, 22.664], [4.561, 4.043, 18.13], [0.232, 3.172, 15.234], [1.42, 0.892, 21.005], [6.575, 5.92, 19.959], [4.824, 8.068, 18.083], [6.688, 10.265, 22.868], [8.441, 9.943, 24.679], [9.671, 3.353, 16.911], [3.188, 5.009, 22.869], [0.013, 4.766, 18.136], [6.974, 2.415, 20.568], [10.184, 10.264, 22.858], [8.048, 2.35, 16.765], [3.183, 2.288, 22.674], [4.209, 4.812, 12.362], [4.938, 0.88, 23.159], [10.188, 8.792, 24.247], [1.436, 0.876, 23.147], [10.177, 2.292, 22.668], [6.97, 1.1, 19.074], [5.623, 5.719, 14.567], [8.49, 8.987, 20.474], [8.436, 2.25, 24.631], [4.938, 6.128, 23.158], [4.338, 9.711, 19.483], [3.189, 8.79, 24.252], [6.698, 7.543, 22.673], [3.192, 7.536, 22.669], [3.19, 10.261, 22.861], [4.932, 4.689, 24.689], [7.247, 10.338, 15.556], [3.667, 2.896, 19.731], [1.437, 7.495, 24.617], [8.124, 5.573, 18.668], [6.56, 1.183, 17.12], [8.084, 9.896, 13.665], [8.448, 7.499, 24.63], [6.687, 5.016, 22.876], [8.929, 5.031, 15.926], [8.436, 0.884, 23.153], [1.437, 6.123, 23.151], [9.172, 6.515, 17.309], [4.931, 2.246, 24.635], [0.866, 0.666, 16.334], [4.943, 7.496, 24.628], [8.437, 4.693, 24.686], [10.187, 5.01, 22.865], [5.598, 8.017, 16.011], [6.693, 8.793, 24.257], [10.183, 3.539, 24.257], [1.439, 9.937, 24.672], [0.461, 6.694, 16.169], [0.577, 0.314, 11.955], [2.977, 7.945, 17.688], [1.659, 6.478, 17.839], [5.071, 2.406, 17.125], [8.782, 3.478, 20.331], [3.836, 4.287, 14.039], [1.345, 5.97, 21.017], [10.326, 8.783, 20.519], [7.223, 1.031, 13.032], [5.323, 5.981, 18.16], [0.05, 10.01, 18.757], [5.911, 7.396, 13.831], [8.185, 8.192, 17.201], [0.151, 5.282, 14.648], [3.913, 7.946, 13.456], [0.977, 1.261, 14.313], [4.732, 5.553, 20.999], [9.902, 5.012, 12.671], [2.458, 2.354, 13.917], [6.386, 9.82, 20.161], [3.603, 4.315, 15.911], [1.151, 5.823, 11.587], [6.41, 8.867, 12.763], [0.936, 3.634, 20.573], [1.907, 5.438, 13.529]]}, "structure_after_r2SCAN": {"cell_angstrom": [10.5, 10.5, 30.0], "elements": "Si O Si O O O O O O Si O O O O Si Si O Si O Si O O O O Si O Si Si O O Si O O Si Si Si O O O Si O Si O O O Si Si Si Si O O O O O O O O O O O Si Si O O Si O O Si O O O O O O O Hf Hf O O Hf O O O Hf O O Hf O Hf O O Hf O Hf O O Hf Hf O O Hf O O Hf O O O O Hf Hf Hf O O O O O Hf O Hf O O O O O O O O Hf Hf O O O Hf Hf Hf O O O O O O Hf Hf O O O O In O O U O U O O O U O In O U O O O In O In O O O", "tags": "00010100001101010001111001111001111101100101001000011001000111011110001111212111112121212121211111221211212122221112212222211211122122121222122211111111111111111111111111", "positions_angstrom": [[9.522, 5.212, 6.533], [1.116, 10.161, 7.743], [8.882, 2.516, 6.526], [1.785, 8.321, 12.072], [2.77, 6.05, 5.7], [7.668, 3.613, 12.584], [8.828, 3.955, 5.749], [6.67, 3.954, 9.099], [2.35, 8.626, 5.818], [1.227, 9.735, 6.154], [10.551, 7.013, 18.978], [6.259, 9.534, 17.44], [7.623, 1.512, 6.259], [4.252, 8.34, 10.1], [9.323, 7.994, 6.473], [3.366, 4.522, 9.293], [2.025, 3.406, 5.438], [4.542, 7.228, 8.984], [2.175, 1.933, 7.489], [3.066, 9.098, 12.847], [8.684, 0.484, 10.696], [0.552, 1.508, 9.627], [9.983, 2.478, 11.883], [5.944, 7.46, 8.165], [6.15, 8.318, 6.785], [3.877, 10.101, 11.843], [0.409, 9.149, 11.73], [9.739, 7.928, 9.573], [9.635, 8.797, 12.618], [8.635, 5.38, 7.9], [1.447, 2.0, 6.031], [6.032, 10.115, 10.109], [6.082, 2.227, 11.024], [7.123, 8.754, 16.177], [9.089, 3.862, 11.88], [10.15, 1.179, 10.923], [1.71, 0.561, 5.311], [4.192, 3.149, 9.536], [10.768, 1.914, 18.31], [3.375, 7.465, 6.269], [9.518, 6.581, 5.69], [6.576, 2.376, 12.572], [7.717, 8.217, 6.365], [4.406, 5.762, 9.596], [3.365, 7.484, 7.894], [2.111, 4.739, 6.414], [1.088, 0.533, 17.855], [8.258, 4.146, 8.876], [6.875, 0.624, 7.425], [3.033, 4.495, 7.71], [9.944, 7.774, 7.979], [9.823, 0.488, 14.288], [0.201, 9.146, 10.123], [5.924, 9.937, 6.877], [8.842, 2.826, 8.124], [8.208, 8.465, 9.941], [4.935, 7.755, 5.814], [0.576, 4.932, 6.913], [10.242, 9.147, 5.784], [3.132, 0.29, 9.427], [7.665, 9.994, 9.806], [5.728, 2.704, 9.521], [5.98, 1.523, 8.417], [10.219, 6.685, 10.43], [4.322, 9.959, 10.277], [8.937, 4.253, 10.327], [2.324, 9.989, 13.964], [1.67, 0.915, 8.641], [10.326, 1.927, 6.154], [8.086, 10.448, 8.27], [2.066, 4.629, 10.204], [5.426, 2.743, 13.646], [6.346, 3.734, 19.413], [8.607, 5.974, 20.996], [1.634, 4.583, 24.605], [3.515, 0.723, 20.031], [8.639, 6.028, 23.075], [7.828, 8.029, 14.596], [8.726, 0.928, 21.009], [10.474, 1.934, 20.413], [2.62, 0.628, 18.297], [3.056, 4.934, 18.682], [6.882, 2.192, 22.599], [10.208, 5.077, 20.084], [1.628, 2.14, 24.543], [5.443, 0.941, 20.989], [3.383, 3.435, 24.182], [6.351, 7.71, 19.641], [6.884, 3.442, 24.186], [1.782, 8.606, 20.6], [5.137, 9.834, 24.602], [3.062, 4.45, 20.636], [10.381, 7.435, 22.584], [4.771, 3.934, 18.094], [0.444, 3.09, 15.226], [1.61, 0.757, 20.918], [6.773, 5.801, 19.897], [4.992, 7.96, 18.044], [6.887, 10.162, 22.789], [8.64, 9.84, 24.6], [9.851, 3.272, 16.905], [3.387, 4.906, 22.79], [0.223, 4.676, 18.104], [7.175, 2.266, 20.479], [10.384, 10.161, 22.778], [8.277, 2.187, 16.793], [3.382, 2.185, 22.594], [4.249, 4.663, 12.257], [5.137, 0.777, 23.08], [10.387, 8.689, 24.168], [1.635, 0.774, 23.067], [10.376, 2.189, 22.588], [7.098, 0.912, 19.017], [5.685, 5.663, 14.388], [8.7, 8.869, 20.426], [8.635, 2.147, 24.551], [5.137, 6.025, 23.078], [4.54, 9.553, 19.467], [3.388, 8.688, 24.172], [6.897, 7.44, 22.593], [3.391, 7.434, 22.589], [3.389, 10.158, 22.781], [5.131, 4.586, 24.61], [7.403, 10.252, 15.477], [3.855, 2.757, 19.663], [1.637, 7.392, 24.537], [8.314, 5.437, 18.588], [6.732, 1.07, 17.069], [8.21, 9.896, 13.606], [8.647, 7.396, 24.55], [6.886, 4.913, 22.796], [9.092, 4.928, 15.906], [8.635, 0.781, 23.073], [1.636, 6.02, 23.071], [9.344, 6.443, 17.284], [5.13, 2.143, 24.556], [1.055, 0.543, 16.239], [5.142, 7.393, 24.548], [8.636, 4.59, 24.607], [10.386, 4.907, 22.786], [5.717, 7.906, 15.818], [6.892, 8.69, 24.178], [10.382, 3.436, 24.178], [1.638, 9.834, 24.592], [0.634, 6.604, 16.141], [0.641, 0.289, 11.92], [3.153, 7.837, 17.631], [1.848, 6.36, 17.814], [5.297, 2.352, 17.023], [8.986, 3.337, 20.201], [3.894, 4.215, 13.954], [1.562, 5.857, 20.936], [10.528, 8.71, 20.474], [7.317, 1.018, 12.99], [5.516, 5.874, 18.08], [0.235, 9.927, 18.685], [6.023, 7.347, 13.7], [8.274, 8.055, 17.052], [0.278, 5.212, 14.626], [4.006, 7.903, 13.406], [1.093, 1.212, 14.261], [4.936, 5.436, 20.915], [9.942, 4.987, 12.662], [2.558, 2.269, 13.759], [6.573, 9.662, 20.231], [3.655, 4.234, 15.806], [1.172, 5.81, 11.551], [6.462, 8.882, 12.719], [1.132, 3.514, 20.522], [1.993, 5.365, 13.451]]}, "run_times": ["melt and quench of 2 cells with the learned potential PET-MAD, 64 runs (170 atoms): 2,720 to 5,560 s each on 4 vCPUs (AMD EPYC, Intel Xeon).", "r²SCAN relaxation, 128 runs (170 atoms): 458 to 3,159 s each on 16 vCPUs (AMD EPYC, Intel Xeon).", "HSE06 single point, 4 runs (170 atoms): 828 to 1,350 s each on 16 vCPUs (AMD EPYC, Intel Xeon)."]}